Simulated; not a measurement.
{"formula": "YScHf2P4", "space_group": "P2/m", "property": "relaxed structure and formation energy", "method": {"name": "r²SCAN", "program": "dft", "known_error": "On compounds other than oxides and halides in our tests, it missed measured formation enthalpies by 0.06 eV per atom and volumes by 1.6% on average. Its competing phases and elements may have used any of our builds. Put on one zero, their energies agreed within 0.13 meV per atom in nine of ten, but about one magnetic run in fifty ended in another state."}, "notes": ["A learned potential took the relaxation's first steps, and DFT finished it. No distortion of lower symmetry was looked for, except any that an order of spins or orbitals brings, so the crystal may be unstable against one.", "The values with spin–orbit coupling rest on a further run, with no atom moved. All the others leave it out.", "The hull is built from a list of measured and predicted phases of these elements, in the same method. Most of those were relaxed by a learned potential and then loosely by DFT, which in a few left the potential's cell as it was.", "In our tests the cohesive energies of 22 transition metals missed by 0.4 eV per atom on average, and a compound carries its elements' errors in proportion.", "The states at the Fermi level are averaged over about 0.1 eV.", "A label such as Hf1 counts that element's sites, in the structure's order.", "Our list of phases has no other structure of this formula, so none was compared."], "values": {"formation_energy_eV_per_atom": -1.594, "energy_above_hull_meV_per_atom": 25, "cohesive_energy_eV_per_atom": 5.9, "band_gap_eV": 0.0, "states_at_fermi_level_per_eV_per_atom": 0.36, "unenhanced_sommerfeld_coefficient_mJ_per_K2_per_mol_of_atoms": 0.85, "density_g_per_cm3": 6.65, "volume_Å3_per_atom": 19.18, "magnetic_order": "none", "formation_energy_with_spin_orbit_eV_per_atom": -1.592, "band_gap_with_spin_orbit_eV": 0.0, "states_at_fermi_level_with_spin_orbit_per_eV_per_atom": 0.36, "dimensions_of_bonding": 3, "is_polar": false, "nearest_neighbours_Å": {"Hf–P": 2.61, "Sc–P": 2.69, "Y–P": 2.74}, "neighbours": {"Y": "6 P at 2.74 Å [YP₆ octahedron, angles 87 to 93°]", "Sc": "6 P at 2.69 Å [ScP₆ octahedron, angles 87 to 93°]", "Hf1": "6 P at 2.66 Å and 6 Hf at 3.77 Å [HfP₆ octahedron]", "Hf2": "6 P at 2.61 Å and 6 Hf at 3.77 Å [HfP₆ octahedron]", "P1": "3 Hf (1 at 2.61 and 2 at 2.66 Å), 2 Sc at 2.69 Å and 1 Y at 2.74 Å", "P2": "3 Hf (2 at 2.61 and 1 at 2.66 Å), 1 Sc at 2.69 Å and 2 Y at 2.74 Å"}, "shortest_distances_of_other_pairs_Å": {"Y–Sc": 3.77, "Y–Y": 3.77, "Sc–Sc": 3.77, "Y–Hf": 3.8, "Sc–Hf": 3.8}, "lowest_mixture_of_other_formulas": [{"formula": "HfP", "space_group": "P6_3/mmc", "share_of_atoms": 0.375, "formation_energy_eV_per_atom": -1.437, "structure_is_from": "the Materials Project"}, {"formula": "Sc2HfP3", "space_group": "C2/m", "share_of_atoms": 0.375, "formation_energy_eV_per_atom": -1.633, "structure_is_from": "Alexandria"}, {"formula": "YP", "space_group": "Fm-3m", "share_of_atoms": 0.25, "formation_energy_eV_per_atom": -1.872, "structure_is_from": "the Materials Project"}], "energy_above_that_mixture_meV_per_atom": 25}, "structure": {"cell": {"a": 6.532, "b": 3.774, "c": 6.594, "beta": 109.29}, "sites": [["Y", "1a", 0, 0, 0], ["Sc", "1e", 0.5, 0.5, 0], ["Hf", "1f", 0, 0.5, 0.5], ["Hf", "1g", 0.5, 0, 0.5], ["P", "2m", 0.2532, 0, 0.7411], ["P", "2n", 0.2606, 0.5, 0.2636]], "relaxed_in": "r²SCAN", "before_relaxation": {"source": "a calculated one from the Alexandria database", "space_group": "P2/m", "cell": {"a": 6.534, "b": 3.773, "c": 6.61, "beta": 109.32}, "sites": [["Y", "1a", 0, 0, 0], ["Sc", "1e", 0.5, 0.5, 0], ["Hf", "1f", 0, 0.5, 0.5], ["Hf", "1g", 0.5, 0, 0.5], ["P", "2m", 0.2536, 0, 0.7417], ["P", "2n", 0.2607, 0.5, 0.2632]]}}, "notes_on_the_results": {"notes": ["Through its 6 P, Y shares edges with 2 Y, 4 Sc and 6 Hf, and corners with 6 Hf. Through its 6 P, Sc shares edges with 4 Y, 2 Sc and 6 Hf, and corners with 6 Hf. Through its 6 P, Hf1 shares edges with 4 Y, 2 Sc and 6 Hf, and corners with 6 Sc. Through its 6 P, Hf2 shares edges with 2 Y, 4 Sc and 6 Hf, and corners with 6 Y.", "The formation energy is relative to hcp Y (ferromagnetic in r²SCAN, unlike the real metal; the moments lower that metal by about 40 meV per Y atom), hcp Sc (ferromagnetic in r²SCAN, unlike the real metal; the moments lower that metal by about 40 meV per Sc atom), hcp Hf and black P (measured enthalpies usually start from red P or else from white P, which lies higher).", "No lower state came from starting with parallel or opposed spins."]}, "run_times": {"relaxation_and_ground_state": ["The learned potential PET-MAD, first guess at the structure, which DFT may not use (8 atoms): 14 s on 4 vCPUs (AMD EPYC).", "r²SCAN single point, 9 runs (8 atoms): from 11 s (54 k-points, spin-polarised) to 24 s (224 k-points, spin-polarised, light settings) on 4 vCPUs (AMD EPYC), summing to 2.7 min.", "r²SCAN single point, 5 runs: from 12 s (8 atoms, 616 k-points) to 20 s (16 atoms, 120 k-points, spin-polarised, light settings) on 16 vCPUs (AMD EPYC), summing to 76 s.", "r²SCAN relaxation (8 atoms, 250 k-points, 4 steps): 9 s on 16 vCPUs (AMD EPYC).", "r²SCAN single point with band energies (8 atoms, 288 k-points, bands at 394 k-points): 11 s on 16 vCPUs (AMD EPYC).", "r²SCAN single point with density of states (8 atoms, 128 k-points, 1,024-point k-mesh for the density of states): 10 s on 16 vCPUs (AMD EPYC).", "r²SCAN+SOC single point with density of states (8 atoms, 128 k-points, 1,024-point k-mesh for the density of states): 34 s on 16 vCPUs (AMD EPYC).", "Together these used 49 vCPU-minutes."]}}